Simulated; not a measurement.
{"formula": "KAg5S3", "space_group": "P-62c", "property": "point defect", "of": {"defect": "Ba on K's site", "site": ["K", "2a", 0, 0, 0]}, "method": {"name": "HSE06 supercell at one k-point, with the atoms held where r²SCAN left them after a search in PBEsol, and corrected for its size", "program": "VASP 6.6.1, with our DFT code for the band gap and the permittivities, and pydefect 0.10.1 for the correction"}, "notes": ["Charges from +1 to −1 were calculated, in a supercell of 108 atoms whose images lie 13.4 Å apart. There, at one mean-value k-point, away from Γ, VASP relaxed eleven defect structures with PBEsol, and then, with r²SCAN, the best at each charge that the defect held. A relaxation stops, often at its first step in the second functional, once it is predicted to gain under 4 meV more in the first or 8 meV in the second, and that gain is counted. One that runs out of steps may have up to 50 meV left. The size correction (after Kumagai and Oba) uses a static permittivity of 8.8 to 10.4 by axis. Of two sites it is on the one that is lowest at a charge of +1, by 0.01 eV in PBEsol. Its other charges were started only there, and on another site its levels may differ.", "Only the nearest neighbours are listed, so longer bonds may be left out.", "A shallow level's depth isn't the hybrid's own, since the model takes its mass and permittivity from the study in r²SCAN.", "The remaining notes are on the crystal's structure and ground state.", "r²SCAN puts Cu's and Ag's filled d levels too high, so such a compound's gap is typically 0.6 to 1.1 eV too narrow, and can close."], "caution": "Some of these results are doubtful; see the notes after them.", "values": {"host_band_gap_eV": 1.21, "stable_charges": [1, 0], "transition_levels": [{"charges": "+1/0", "above_valence_band_eV": 1.18, "below_conduction_band_eV": 0.03, "kind": "shallow donor"}]}, "structure": {"cell": {"a": 13.358, "c": 7.929}, "sites": [["K", "2a", 0, 0, 0], ["K", "4f", "1/3", "2/3", 0.0006], ["Ag", "6g", 0.475, 0, 0], ["Ag", "6h", 0.3085, 0.0036, 0.25], ["Ag", "6h", 0.3574, 0.3579, 0.25], ["Ag", "12i", 0.1541, 0.8208, 0.0004], ["S", "6h", 0.0895, 0.8728, 0.25], ["S", "6h", 0.1167, 0.5397, 0.25], ["S", "6h", 0.449, 0.2239, 0.25]], "relaxed_in": "r²SCAN", "starting_structure": "a measured one from the Crystallography Open Database"}, "ground_state": {"method": "r²SCAN", "program": "our DFT code", "energy_above_hull_meV_per_atom": 0, "magnetic_order": "none"}, "notes_on_the_results": {"notes": ["VASP then ran HSE06 on two of the defect's structures and on the perfect cell, with the atoms held. Those are the states that were stable in r²SCAN or might become so, and the hybrid hasn't tested any other charge. The valence-band top is the perfect cell's highest level, moved by r²SCAN's step from its k-point to the true top, and the gap of 1.2 eV is HSE06's by our DFT code.", "As the Fermi level rises through the gap, the defect's charge goes from +1 to 0. (+1/0) is shallow: no deeper state of its electron was found, and a hydrogen-like model with a calculated band mass of 0.18 free-electron masses binds it by roughly 0.026 eV. No negative state was found to be stable in the gap.", "Counting from the valence-band top, the study from r²SCAN's energies, in the same gap, has (+1/0) shallow, about 0.026 eV from the conduction-band bottom by a hydrogen-like model.", "At a charge of +1, it has 6 S at 3.19 Å and 6 Ag at 3.88 Å, where K had 6 S at 3.21 Å and 6 Ag at 3.86 Å.", "In HSE06 some of the charge is in a band at a charge of 0, so that state is left out.", "At a charge of −1 the extra electrons spread widely from each of the search's usual starting structures that settled in PBEsol, whose conduction band lies too low. So four distorted starting structures were relaxed again at a k-point where that band lies 0.57 eV higher. None gave a settled structure with those electrons localised in the gap. A DX centre isn't ruled out.", "These further numbers aren't settled. A state at a charge of 0 isn't counted, since some of the charge is in a band. If it is counted, then by HSE06's own states, at +1 and 0, (+1/0) lies 0.44 eV inside the conduction band. The energy of so spread an electron depends on the cell. At its one k-point, the perfect crystal's lowest empty level lies 0.64 eV above the conduction-band bottom, and the electron gains up to 0.05 eV by exchange with itself."], "on_the_method": {"known_error": "Twenty donors' levels were 0.13 eV from measured ones on average, but the eight deeper than 0.1 eV were 0.3 off and the worst 1.2."}}, "run_times": {"this_property": ["Our DFT code, r²SCAN single point (54 atoms, 12 k-points): 67 s on 4 vCPUs (Intel Xeon).", "Our DFT code, HSE06 single point, 2 runs (54 atoms, 12 k-points): 7.3 to 8.2 min each on 32 vCPUs (Intel Xeon).", "Our DFT code, r²SCAN single point with band energies (54 atoms, 36 k-points, bands at 4 k-points): 53 s on 16 vCPUs (Intel Xeon).", "Our DFT code, r²SCAN DFPT Γ-point phonons, permittivity and Born charges with their ground state (54 atoms, 36 k-points, 96-point k-mesh for the density and further k-points of its own for the field's response): 31 min on 16 vCPUs (Intel Xeon).", "pydefect, finite-size charge corrections, 11 runs: 2 to 4 s each on 4 vCPUs (AMD EPYC), summing to 29 s.", "Its runs, timed or not, include those on the perfect crystal, and the semilocal search for the defect's structures."]}}